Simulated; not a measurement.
{"material": "GaN with Ge on 18.8% of the cation sites and compensating vacancies on 6.25% of the cation sites, stress-free", "series": ["Wurtzites with 9 Ge on cation sites and 3 cation vacancies, in a cell of 48 formula units, stress-free: the host changes", "GaN with 9 X on cation sites and 3 cation vacancies, in a cell of 48 formula units, stress-free: the element X changes", "GaN with 3n Ge on cation sites and n cation vacancies, in a cell of 48 formula units, stress-free: the number n changes"], "method": "Plane-wave PAW DFT in our DFT code, with static nuclei, in a neutral periodic cell of 48 formula units, Ga36Ge9N48. Structures were searched with the learned potential PET-MAD, which also proposed the steps, and relaxed on r²SCAN+rVV10's forces at the k-point (¼, ¼, ¼). Values in r²SCAN, PBEsol and LDA are each relaxed again in that functional, on its own lattice, and HSE06's are single points on the r²SCAN+rVV10 structures. Energies, gaps and charges are taken on four k-points that include Γ, after a search for lower electronic states, which also tries spin in the main method, and in the others if the gap is narrow. A gap is between the last filled and the first empty level there, a defect's included. The smooth cutoff is centred at 570 eV, or 510 eV in HSE06. The cell's size and c/a are free, and it keeps its hexagonal or cubic shape. The cations are in one fixed quasi-random arrangement. Coordinations are Hoppe's effective ones, with their weighted bond lengths. PET-MAD tried each compensating vacancy or guest anion on each site in turn, separately in each stress-free phase. The layered structure is the wurtzite's own cell, relaxed with each column's mean buckling held at zero, so it needn't be a minimum. Rock salt and zinc blende have a quasi-random arrangement of their own. Two cells' levels are lined up by the mean electrostatic potential at their N atoms. There is no vibrational, surface or interface energy.", "known_errors": ["The checks against measurements give mean differences, for r²SCAN+rVV10 unless another method is named. Our marks were set beforehand. A value's is in brackets, and changes between compositions or stresses have to be within 50% of their size, with 80% going the right way.", "The lattice constant a, against AlScN and GaScN films: 0.8% off on 13 values (mark 1%); the changes are 31% off; 9 of 9 go the right way. This met our marks.", "The ratio c/a, against AlScN, AlBN, GaScN and ZnMgO films: 0.9% off on 20 values (mark 1.5%); the changes are 33% off; 12 of 12 go the right way. This met our marks.", "The HSE06 gap, against AlScN, AlBN, AlYN and ZnMgO films: 12% off on 13 values (mark 10%); the changes are 39% off; 7 of 8 go the right way. This missed our marks.", "The dopant's share past which rock salt is lower than wurtzite, against where it first appears in films: 33% off on 4 values (mark 25%). This missed our marks. It's 49% against 35 to 40% in AlScN, 37% against 58% in ZnMgO, and 19% against 30% in AlCrN.", "Other dopants weren't checked, nor the effects of vacancies or strain.", "VASP's r²SCAN+rVV10 differs by 1% on 7 energies (of 339 meV per formula unit on average).", "In undoped crystals, on 33 energies (of 350 meV per formula unit on average), the differences from the RPA are 3% for r²SCAN+rVV10, 5% for r²SCAN, 9% for PBEsol, 6% for LDA and 4% for HSE06.", "A doped cell's stress-free phases are searched twice, the second time harder. So a lower form may remain.", "Another quasi-random arrangement of the dopants changed 36 energies between phases by 5% on average, and 27 meV per formula unit at most."], "energy_over_the_wurtzite_phase_meV_per_formula_unit": {"layered hexagonal (held flat)": {"r²SCAN+rVV10": 397.1, "r²SCAN": 403.4, "PBEsol": 376.0, "LDA": 386.7, "HSE06": 399.8, "methods_agree_on_the_sign": "yes"}, "rock salt": {"r²SCAN+rVV10": 679.2, "r²SCAN": 731.3, "PBEsol": 636.5, "LDA": 645.4, "HSE06": 742.2, "methods_agree_on_the_sign": "yes"}, "zinc blende": {"r²SCAN+rVV10": 27.1, "r²SCAN": 27.8, "PBEsol": 24.7, "LDA": 24.7, "HSE06": 33.6, "methods_agree_on_the_sign": "yes"}}, "lowest_of_these": {"r²SCAN+rVV10": "wurtzite", "r²SCAN": "wurtzite", "PBEsol": "wurtzite", "LDA": "wurtzite", "HSE06": "wurtzite"}, "changes": {"from": "GaN, stress-free", "the layered hexagonal (held flat) phase's energy over the wurtzite phase's, in meV per formula unit": {"r²SCAN+rVV10": -93.1, "r²SCAN": -92.0, "PBEsol": -92.1, "LDA": -100.3, "HSE06": -89.9, "methods_agree_on_the_sign": "yes"}, "the rock salt phase's energy over the wurtzite phase's, in meV per formula unit": {"r²SCAN+rVV10": -212.1, "r²SCAN": -215.8, "PBEsol": -224.0, "LDA": -235.2, "HSE06": -212.9, "methods_agree_on_the_sign": "yes"}, "the zinc blende phase's energy over the wurtzite phase's, in meV per formula unit": {"r²SCAN+rVV10": 13.4, "r²SCAN": 13.8, "PBEsol": 13.1, "LDA": 13.9, "HSE06": 14.7, "methods_agree_on_the_sign": "yes"}, "the wurtzite phase's gap, in eV": {"r²SCAN+rVV10": -0.8, "r²SCAN": -0.81, "PBEsol": -0.79, "LDA": -0.83, "HSE06": -0.75, "methods_agree_on_the_sign": "yes"}, "the wurtzite phase's last filled and first empty levels, in eV": {"HSE06": [0.77, 0.02]}}, "phases": {"wurtzite": {"search": "PET-MAD relaxed 211 starts, of which 207 kept this phase, and r²SCAN+rVV10 refined 10.", "r²SCAN+rVV10": {"a_A": 3.167, "c_A": 5.159, "c_over_a": 1.629, "mean_u": 0.3774, "least_and_most_buckling_of_a_column_A": [0.49, 0.73], "volume_per_cation_site_A3": 22.41, "by_element": {"Ga": {"coordination": 3.9, "bond_A": 1.938, "bader_charge_e": 1.68}, "Ge": {"coordination": 3.9, "bond_A": 1.86, "bader_charge_e": 2.08}, "N": {"coordination": 3.7, "bond_A": 1.92, "bader_charge_e": -1.65}}}, "r²SCAN": {"a_A": 3.175, "c_A": 5.171}, "PBEsol": {"a_A": 3.174, "c_A": 5.172}, "LDA": {"a_A": 3.146, "c_A": 5.128}, "gap_eV": {"r²SCAN+rVV10": 1.57, "r²SCAN": 1.55, "PBEsol": 1.1, "LDA": 1.3, "HSE06": 2.51}, "lowest_sites_found": [{"what": "cation vacancy", "bonded_sites": ["N", "N", "N", "N"], "nearest_dopant_A": 3.2, "nearest_vacancy_A": 4.5}, {"what": "cation vacancy", "bonded_sites": ["N", "N", "N", "N"], "nearest_dopant_A": 3.2, "nearest_vacancy_A": 4.5}, {"what": "cation vacancy", "bonded_sites": ["N", "N", "N", "N"], "nearest_dopant_A": 3.2, "nearest_vacancy_A": 5.5}]}, "layered hexagonal (held flat)": {"r²SCAN+rVV10": {"a_A": 3.28, "c_A": 4.696, "c_over_a": 1.432, "mean_u": 0.5, "least_and_most_buckling_of_a_column_A": [0.0, 0.0], "volume_per_cation_site_A3": 21.88, "by_element": {"Ga": {"coordination": 3.6, "bond_A": 1.935, "bader_charge_e": 1.71}, "Ge": {"coordination": 3.8, "bond_A": 1.874, "bader_charge_e": 2.11}, "N": {"coordination": 3.5, "bond_A": 1.923, "bader_charge_e": -1.68}}}, "r²SCAN": {"a_A": 3.281, "c_A": 4.741}, "PBEsol": {"a_A": 3.293, "c_A": 4.686}, "LDA": {"a_A": 3.264, "c_A": 4.642}, "gap_eV": {"r²SCAN+rVV10": 1.56, "r²SCAN": 1.54, "PBEsol": 1.09, "LDA": 1.32, "HSE06": 2.45}, "last_filled_and_first_empty_levels'_shifts_from_the_wurtzite_phase_eV": {"HSE06": [-0.03, -0.1]}}, "rock salt": {"search": "PET-MAD relaxed 315 starts, of which 213 kept this phase, and r²SCAN+rVV10 refined 3.", "r²SCAN+rVV10": {"a_A": 4.201, "volume_per_cation_site_A3": 18.53, "by_element": {"Ga": {"coordination": 5.8, "bond_A": 2.093, "bader_charge_e": 1.76}, "Ge": {"coordination": 5.5, "bond_A": 1.995, "bader_charge_e": 2.13}, "N": {"coordination": 5.4, "bond_A": 2.071, "bader_charge_e": -1.72}}}, "r²SCAN": {"a_A": 4.21}, "PBEsol": {"a_A": 4.214}, "LDA": {"a_A": 4.177}, "gap_eV": {"r²SCAN+rVV10": 1.38, "r²SCAN": 1.41, "PBEsol": 0.9, "LDA": 0.89, "HSE06": 2.16}, "last_filled_and_first_empty_levels'_shifts_from_the_wurtzite_phase_eV": {"HSE06": [-0.51, -0.86]}, "lowest_sites_found": [{"what": "cation vacancy", "bonded_sites": ["N", "N", "N", "N", "N", "N"], "nearest_dopant_A": 3.0, "nearest_vacancy_A": 3.0}, {"what": "cation vacancy", "bonded_sites": ["N", "N", "N", "N", "N", "N"], "nearest_dopant_A": 3.0, "nearest_vacancy_A": 3.0}, {"what": "cation vacancy", "bonded_sites": ["N", "N", "N", "N", "N", "N"], "nearest_dopant_A": 3.0, "nearest_vacancy_A": 3.0}]}, "zinc blende": {"search": "PET-MAD relaxed 211 starts, of which 211 kept this phase, and r²SCAN+rVV10 refined 7.", "r²SCAN+rVV10": {"a_A": 4.475, "volume_per_cation_site_A3": 22.4, "by_element": {"Ga": {"coordination": 3.9, "bond_A": 1.938, "bader_charge_e": 1.66}, "Ge": {"coordination": 3.8, "bond_A": 1.862, "bader_charge_e": 2.07}, "N": {"coordination": 3.7, "bond_A": 1.921, "bader_charge_e": -1.63}}}, "r²SCAN": {"a_A": 4.485}, "PBEsol": {"a_A": 4.485}, "LDA": {"a_A": 4.445}, "gap_eV": {"r²SCAN+rVV10": 1.16, "r²SCAN": 1.15, "PBEsol": 0.73, "LDA": 0.91, "HSE06": 2.05}, "last_filled_and_first_empty_levels'_shifts_from_the_wurtzite_phase_eV": {"HSE06": [0.25, -0.21]}, "lowest_sites_found": [{"what": "cation vacancy", "bonded_sites": ["N", "N", "N", "N"], "nearest_dopant_A": 3.2, "nearest_vacancy_A": 4.5}, {"what": "cation vacancy", "bonded_sites": ["N", "N", "N", "N"], "nearest_dopant_A": 3.2, "nearest_vacancy_A": 4.5}, {"what": "cation vacancy", "bonded_sites": ["N", "N", "N", "N"], "nearest_dopant_A": 3.2, "nearest_vacancy_A": 5.5}]}}, "r²SCAN+rVV10_structure_of_the_wurtzite_phase": {"cell_A": [[9.502, 0.0, 0.0], [0.0, 10.972, 0.0], [0.0, 0.0, 10.319]], "fractional_positions": {"Ga": "0.0052 0.9964 0.0029; 0.1652 0.2493 0.0031; 0.0010 0.1635 0.2512; 0.1647 0.4170 0.2525; 0.0003 0.9993 0.5002; 0.1658 0.2494 0.5003; 0.9992 0.1642 0.7522; 0.1606 0.4155 0.7513; 0.9986 0.5048 0.9973; 0.0024 0.6687 0.2480; 0.1753 0.9145 0.2445; 0.9930 0.5024 0.5006; 0.1666 0.7484 0.4947; 0.9983 0.6666 0.7561; 0.1671 0.9150 0.7543; 0.5005 0.2496 0.0022; 0.3359 0.1637 0.2487; 0.5009 0.4187 0.2540; 0.5024 0.2523 0.4990; 0.3314 0.1677 0.7519; 0.3281 0.5050 0.9978; 0.4954 0.7492 0.0013; 0.5037 0.7516 0.4938; 0.5001 0.9179 0.7450; 0.8340 0.2501 0.0017; 0.6642 0.1645 0.2500; 0.6632 0.9981 0.4954; 0.8329 0.2518 0.4983; 0.6690 0.1665 0.7490; 0.8303 0.4172 0.7493; 0.6685 0.5042 0.9951; 0.8367 0.7479 0.9982; 0.8298 0.9172 0.2501; 0.8297 0.7485 0.4978; 0.6668 0.6644 0.7504; 0.8320 0.9157 0.7482", "Ge": "0.3285 0.0001 0.0038; 0.3366 0.9980 0.4991; 0.5065 0.4190 0.7511; 0.3331 0.6670 0.2459; 0.3389 0.4963 0.4965; 0.3350 0.6694 0.7532; 0.6683 0.0006 0.0049; 0.8365 0.4165 0.2550; 0.6642 0.6694 0.2540", "N": "0.0017 0.9959 0.1910; 0.1666 0.2523 0.1919; 0.0020 0.1649 0.4395; 0.1708 0.4210 0.4440; 0.0006 0.9972 0.6889; 0.1666 0.2502 0.6891; 0.9985 0.1664 0.9410; 0.1660 0.4153 0.9384; 0.9957 0.4988 0.1893; 0.1738 0.7462 0.2085; 0.9988 0.6678 0.4388; 0.1739 0.9189 0.4415; 0.9987 0.4999 0.6876; 0.1738 0.7454 0.6861; 0.9905 0.6631 0.9358; 0.1737 0.9317 0.9337; 0.3243 0.0077 0.1776; 0.5007 0.2537 0.1886; 0.3333 0.1603 0.4413; 0.4835 0.4108 0.4354; 0.3322 0.0030 0.6844; 0.4990 0.2565 0.6917; 0.3358 0.1649 0.9398; 0.4974 0.4144 0.9360; 0.3302 0.5028 0.1882; 0.4988 0.7261 0.1843; 0.3361 0.6579 0.4361; 0.4929 0.9188 0.4538; 0.3379 0.5013 0.6849; 0.4952 0.7478 0.6875; 0.3468 0.6599 0.9249; 0.4995 0.9232 0.9400; 0.6814 0.0086 0.1778; 0.8335 0.2560 0.1907; 0.6657 0.1668 0.4384; 0.8493 0.4088 0.4279; 0.6663 0.0014 0.6884; 0.8342 0.2494 0.6879; 0.6660 0.1619 0.9388; 0.8318 0.4136 0.9401; 0.6742 0.5012 0.1910; 0.8278 0.7472 0.1889; 0.6658 0.6794 0.4276; 0.8342 0.9186 0.4381; 0.6618 0.4982 0.7034; 0.8314 0.7499 0.6862; 0.6648 0.6719 0.9398; 0.8282 0.9194 0.9387"}}, "run_times": ["one phase's search with PET-MAD, and its r²SCAN+rVV10 relaxations in our DFT code, 6 runs (93 atoms): 314 to 2,222 s each on 8 vCPUs (AMD EPYC).", "one route's r²SCAN+rVV10 relaxations and elastic bands in our DFT code, with starts and steps from PET-MAD (93 atoms): 489 s on 8 vCPUs (AMD EPYC).", "r²SCAN+rVV10 single points in our DFT code, with a search for lower electronic states and Bader charges (93 atoms): 674 s on 8 vCPUs (Intel Xeon).", "the phases, bands and saddle relaxed again in r²SCAN, in our DFT code, with steps from PET-MAD (93 atoms): 681 s on 8 vCPUs (AMD EPYC).", "r²SCAN single points in our DFT code, with a search for lower electronic states (93 atoms): 143 s on 8 vCPUs (Intel Xeon).", "the phases, bands and saddle relaxed again in PBEsol, in our DFT code, with steps from PET-MAD (93 atoms): 409 s on 8 vCPUs (AMD EPYC).", "PBEsol single points in our DFT code, with a search for lower electronic states (93 atoms): 125 s on 8 vCPUs (AMD EPYC).", "the phases, bands and saddle relaxed again in LDA, in our DFT code, with steps from PET-MAD (93 atoms): 361 s on 8 vCPUs (Intel Xeon).", "LDA single points in our DFT code, with a search for lower electronic states (93 atoms): 83 s on 8 vCPUs (Intel Xeon).", "HSE06 single points in our DFT code, with a search for lower electronic states (93 atoms): 71 s on one H100."]}